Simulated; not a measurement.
{"material": "amorphous SiO₂/largely crystalline HfO₂ with an oxide layer of 75% Ce and 25% Ga", "family": "dipole layers between amorphous silica and largely crystalline hafnia", "design": {"dopant": "Ce", "codopant": "Ga", "share": 25}, "added_cations_1e14_per_cm2": {"Ce": 5.44, "Ga": 1.81}, "method": "Learned potentials made this structure. NEP89 quenched the two films, and PET-MAD relaxed them, and then, with every mass set to 25 u, melted the middle of the stack at 5000 K, held it at 3200 K for 4.5 ps, cooled it to 1400 K in 9 ps and then to 100 K, and relaxed it. r²SCAN at 500 eV (PAW, Γ point, dipole correction) then relaxed it for up to 12 steps, towards 0.12 eV/Å. Atoms tagged 0 stayed where the potentials put them, and those tagged 2 moved as one body. The undoped stacks' and crystalline oxides' values were calculated beforehand in the DFT code, with the same PAW files. A threshold shift is the vacuum step of a blank, which is the same stack with a layer of HfO₂, less this stack's.", "check_against_measurements": "This method missed its check: for six elements, differences between mean shifts were 0.32 V off, where 0.25 was allowed and predicting no change gives 0.44. That supports a large change's direction, and not its size. The other quantities are unchecked. No measured shift was compared for Ce. No measured shift was compared for Ga.", "limits": "There is no silicon channel, gate metal or fixed charge, and the layer was put at the interface by hand. The potentials have no explicit long-range electrostatics. PET-MAD's energies favour large dipoles more than r²SCAN's do, so it probably exaggerates differences between layers. The slab's free faces can set its gap. The melt's height is fixed by an assumed volume for each oxide, which the added thickness mostly repeats.", "note": "This is one small glass. Its step scatters from glass to glass by 0.6 to 1.2 V, depending on the layer, so only the mean of many is a prediction. A state's shares are as the DFT code divides it among the atoms, and another division would give other shares.", "zero_of_the_shifts": "The blank only adds HfO₂ to HfO₂, which should shift nothing, yet its vacuum step lies 0.26 ± 0.05 V from that of the stack with no layer, for an unknown cause. So the zero of these shifts is unsure by about that much, and those from the blank were mostly more negative than the measured ones.", "threshold_shift_of_all_cells_V": {"mean": -0.463, "standard_error": 0.065, "cells": 123, "mean_from_the_stack_with_no_layer": -0.201}, "r2SCAN": {"vacuum_step_hafnia_less_silica_eV": -0.323, "slab_gap_eV": 0.999, "highest_filled_state_shares": {"Si": 0.0, "O": 0.95, "Hf": 0.05, "Ce": 0.0, "Ga": 0.0}, "lowest_empty_state_shares": {"Si": 0.0, "O": 0.03, "Hf": 0.0, "Ce": 0.96, "Ga": 0.0}, "threshold_shift_V": -0.918, "largest_force_left_eV_per_angstrom": 0.095, "dopants": {"Ce": {"effective_coordination_number": 4.49, "oxygen_bond_angstrom": 2.198, "share_of_its_oxygens_on_Si": 0.57, "share_of_its_oxygens_on_Hf": 0.39}, "Ga": {"effective_coordination_number": 4.42, "oxygen_bond_angstrom": 1.872, "share_of_its_oxygens_on_Si": 0.38, "share_of_its_oxygens_on_Hf": 0.5}}, "Si_O_Si_bridges": 40, "oxygens_on_one_Si": 16, "O_O_bonds": 0}, "structure_from_the_learned_potentials": {"cell_angstrom": [10.5, 10.5, 29.0], "elements": "Si Si O O O O Si Si O Si Si Si O O Si O O O O O Si Si Si O Si Si O O Si Si O Si O O O O O Si Si O O O O O O O O O O O Si O Si O O O Si O O O Si O O O O O O O O Si Si O O O O O Hf Hf Hf O O O Hf O O O O O Hf O Hf O Hf O O O O Hf O O Hf O Hf Hf Hf O O Hf Hf O Hf O O O O O Hf O O O O O Hf Hf Hf O Hf O Hf O O O O O O Hf O O O O O Hf O Hf O O O Ce O Ce O O O Ga Ce Ce O Ce Ga O O O Ce O O O O", "tags": "11101110100010000010101010011111000100001110011001001010010111100110010111211111121212222121212112221222111211222212111221212112221111222222112111111111111111111111111", "positions_angstrom": [[0.656, 9.891, 13.974], [8.354, 0.876, 9.158], [1.892, 5.74, 9.532], [2.651, 1.291, 7.134], [3.586, 8.337, 13.25], [7.925, 10.013, 11.916], [3.964, 9.176, 11.987], [8.625, 1.405, 6.024], [7.287, 7.891, 10.032], [2.862, 2.906, 7.064], [1.826, 6.92, 8.417], [10.411, 3.842, 5.975], [1.963, 0.322, 14.097], [6.499, 3.457, 7.298], [7.624, 4.631, 7.342], [4.256, 3.054, 6.143], [7.015, 5.874, 6.518], [8.949, 10.359, 5.602], [4.849, 6.498, 15.076], [7.37, 8.236, 5.476], [9.44, 9.621, 11.433], [3.783, 0.12, 7.171], [3.056, 4.578, 9.79], [3.461, 9.398, 6.14], [6.673, 0.253, 12.588], [7.291, 8.768, 8.682], [8.755, 1.414, 7.668], [6.358, 1.759, 12.088], [6.146, 3.317, 12.49], [8.21, 3.937, 10.212], [6.905, 4.153, 11.249], [2.972, 4.14, 12.592], [2.096, 7.242, 5.271], [6.136, 8.044, 7.792], [7.091, 1.838, 5.538], [2.373, 5.64, 12.741], [9.135, 4.276, 6.887], [0.604, 6.722, 5.758], [6.324, 7.329, 6.329], [3.176, 3.6, 8.523], [2.309, 3.303, 13.808], [9.806, 8.032, 11.373], [8.163, 2.328, 9.902], [7.843, 4.937, 8.905], [9.776, 2.42, 5.392], [6.896, 0.186, 14.182], [1.735, 8.324, 9.25], [1.421, 3.504, 6.558], [3.222, 7.095, 7.594], [9.523, 4.578, 10.854], [3.409, 7.758, 6.116], [8.639, 8.682, 7.723], [6.416, 6.584, 14.611], [4.869, 7.239, 5.607], [4.165, 8.168, 10.605], [10.0, 7.893, 5.493], [8.78, 8.806, 6.075], [2.797, 10.004, 11.148], [7.026, 10.352, 8.93], [6.724, 3.543, 13.951], [6.728, 9.488, 15.249], [10.476, 10.229, 12.526], [2.528, 3.72, 11.056], [5.224, 0.85, 6.947], [3.758, 9.966, 8.632], [7.214, 8.031, 14.665], [5.35, 9.931, 12.172], [0.204, 5.249, 5.138], [0.657, 6.54, 7.376], [3.043, 9.128, 9.788], [5.748, 2.313, 6.426], [9.455, 10.473, 9.982], [0.758, 4.38, 18.101], [8.931, 2.61, 20.017], [7.876, 2.528, 23.857], [7.716, 9.627, 16.496], [7.374, 6.04, 18.496], [4.684, 4.254, 19.72], [4.711, 7.775, 19.713], [3.278, 7.733, 18.166], [10.225, 5.2, 13.63], [2.627, 6.033, 23.85], [10.02, 7.812, 19.709], [10.318, 2.531, 23.8], [1.532, 2.647, 16.306], [7.878, 6.027, 23.852], [2.62, 9.532, 23.854], [10.272, 7.784, 21.843], [9.023, 7.78, 23.43], [0.891, 9.472, 20.207], [6.436, 9.528, 22.329], [0.916, 2.624, 20.131], [9.024, 0.777, 23.432], [0.926, 6.103, 20.086], [7.549, 4.275, 22.04], [6.091, 7.742, 18.265], [8.584, 7.757, 18.108], [3.77, 0.779, 23.43], [5.022, 0.778, 21.845], [7.551, 0.776, 22.044], [2.028, 2.563, 18.4], [5.023, 7.777, 21.843], [3.77, 7.781, 23.427], [3.773, 4.28, 23.431], [9.922, 0.787, 19.758], [6.116, 9.55, 20.22], [2.76, 9.661, 16.467], [1.187, 6.033, 22.324], [7.341, 9.509, 18.52], [6.181, 5.989, 20.175], [6.436, 6.027, 22.328], [7.55, 7.78, 22.042], [5.022, 4.279, 21.847], [10.274, 0.779, 21.844], [0.78, 0.748, 18.299], [10.319, 6.032, 23.797], [2.208, 5.995, 18.405], [6.135, 2.475, 20.093], [3.585, 2.541, 19.956], [2.3, 7.784, 22.035], [2.302, 0.783, 22.038], [3.583, 9.546, 19.893], [6.436, 2.525, 22.33], [7.454, 2.619, 18.52], [1.184, 9.533, 22.324], [8.859, 9.478, 19.96], [4.675, 0.784, 19.76], [10.314, 9.533, 23.799], [1.187, 2.532, 22.326], [2.625, 2.532, 23.855], [0.961, 8.275, 14.28], [8.858, 6.081, 19.952], [8.535, 4.316, 18.202], [5.998, 4.369, 18.156], [5.061, 9.528, 23.797], [9.024, 4.277, 23.427], [5.067, 2.528, 23.803], [5.069, 6.032, 23.803], [7.872, 9.529, 23.862], [2.301, 4.282, 22.04], [3.636, 5.999, 19.942], [9.989, 4.342, 19.706], [10.273, 4.278, 21.841], [2.1, 9.582, 18.446], [2.149, 6.049, 16.268], [0.696, 8.027, 18.015], [4.604, 3.883, 12.56], [5.704, 3.775, 15.812], [7.062, 5.628, 15.77], [9.686, 8.19, 16.049], [6.95, 2.472, 16.564], [5.734, 0.404, 18.048], [9.867, 6.184, 16.11], [2.478, 1.826, 14.931], [0.711, 4.641, 15.529], [3.196, 7.877, 15.307], [10.058, 10.085, 15.178], [0.249, 6.087, 11.947], [4.392, 0.311, 16.64], [4.221, 1.831, 15.594], [3.306, 4.254, 18.125], [6.426, 6.322, 12.982], [5.985, 6.467, 10.935], [4.463, 5.331, 10.005], [5.167, 9.403, 15.66], [3.286, 0.908, 18.148], [8.366, 0.824, 18.408]]}, "structure_after_r2SCAN": {"cell_angstrom": [10.5, 10.5, 29.0], "elements": "Si Si O O O O Si Si O Si Si Si O O Si O O O O O Si Si Si O Si Si O O Si Si O Si O O O O O Si Si O O O O O O O O O O O Si O Si O O O Si O O O Si O O O O O O O O Si Si O O O O O Hf Hf Hf O O O Hf O O O O O Hf O Hf O Hf O O O O Hf O O Hf O Hf Hf Hf O O Hf Hf O Hf O O O O O Hf O O O O O Hf Hf Hf O Hf O Hf O O O O O O Hf O O O O O Hf O Hf O O O Ce O Ce O O O Ga Ce Ce O Ce Ga O O O Ce O O O O", "tags": "11101110100010000010101010011111000100001110011001001010010111100110010111211111121212222121212112221222111211222212111221212112221111222222112111111111111111111111111", "positions_angstrom": [[0.545, 10.45, 13.993], [8.301, 0.946, 9.159], [1.867, 5.704, 9.478], [2.651, 1.291, 7.134], [3.515, 8.795, 13.348], [7.846, 10.351, 11.916], [3.886, 9.459, 11.994], [8.625, 1.405, 6.024], [7.239, 7.904, 10.047], [2.862, 2.906, 7.064], [1.826, 6.92, 8.417], [10.411, 3.842, 5.975], [1.768, 0.986, 14.017], [6.499, 3.457, 7.298], [7.624, 4.631, 7.342], [4.256, 3.054, 6.143], [7.015, 5.874, 6.518], [8.949, 10.359, 5.602], [4.655, 6.882, 15.063], [7.37, 8.236, 5.476], [9.364, 9.88, 11.471], [3.783, 0.12, 7.171], [3.088, 4.614, 9.759], [3.461, 9.398, 6.14], [6.55, 0.584, 12.525], [7.291, 8.768, 8.682], [8.755, 1.414, 7.668], [6.216, 2.104, 12.068], [6.159, 3.651, 12.529], [8.218, 4.015, 10.222], [6.981, 4.413, 11.291], [3.028, 4.546, 12.508], [2.096, 7.242, 5.271], [6.136, 8.044, 7.792], [7.091, 1.838, 5.538], [2.429, 6.03, 12.297], [9.135, 4.276, 6.887], [0.604, 6.722, 5.758], [6.324, 7.329, 6.329], [3.176, 3.6, 8.523], [2.416, 3.924, 13.847], [9.7, 8.289, 11.455], [8.071, 2.405, 9.901], [7.843, 4.937, 8.905], [9.776, 2.42, 5.392], [6.674, 0.59, 14.124], [1.722, 8.302, 9.29], [1.421, 3.504, 6.558], [3.222, 7.095, 7.594], [9.57, 4.618, 10.818], [3.409, 7.758, 6.116], [8.639, 8.682, 7.723], [6.233, 7.04, 14.687], [4.869, 7.239, 5.607], [4.11, 8.309, 10.708], [10.0, 7.893, 5.493], [8.78, 8.806, 6.075], [2.69, 10.153, 11.078], [7.026, 10.352, 8.93], [6.71, 3.896, 13.988], [6.508, 9.96, 15.254], [10.407, 10.555, 12.497], [2.672, 3.784, 11.084], [5.224, 0.85, 6.947], [3.758, 9.966, 8.632], [6.962, 8.506, 14.657], [5.264, 10.252, 12.016], [0.204, 5.249, 5.138], [0.657, 6.54, 7.376], [2.996, 9.188, 9.8], [5.748, 2.313, 6.426], [9.435, 10.604, 9.977], [0.517, 4.922, 18.072], [8.675, 3.154, 19.998], [7.624, 3.078, 23.816], [7.533, 10.151, 16.458], [7.142, 6.569, 18.386], [4.457, 4.804, 19.688], [4.499, 8.311, 19.668], [3.066, 8.263, 18.094], [10.344, 5.583, 13.526], [2.374, 6.583, 23.81], [9.775, 8.344, 19.674], [10.066, 3.081, 23.759], [1.374, 3.205, 16.284], [7.626, 6.577, 23.811], [2.368, 10.082, 23.813], [10.02, 8.334, 21.802], [8.771, 8.33, 23.389], [0.65, 10.021, 20.16], [6.184, 10.078, 22.288], [0.663, 3.172, 20.093], [8.772, 1.327, 23.391], [0.674, 6.651, 20.044], [7.297, 4.824, 21.999], [5.871, 8.287, 18.207], [8.38, 8.295, 18.047], [3.518, 1.329, 23.389], [4.77, 1.328, 21.804], [7.299, 1.326, 22.003], [1.819, 3.106, 18.405], [4.771, 8.327, 21.802], [3.518, 8.331, 23.386], [3.52, 4.83, 23.39], [9.693, 1.331, 19.726], [5.882, 10.088, 20.172], [2.535, 10.237, 16.446], [0.934, 6.583, 22.283], [7.126, 10.047, 18.492], [5.935, 6.521, 20.091], [6.184, 6.577, 22.288], [7.298, 8.329, 22.001], [4.77, 4.828, 21.806], [10.022, 1.329, 21.803], [0.563, 1.298, 18.27], [10.067, 6.582, 23.756], [1.98, 6.534, 18.402], [5.89, 3.013, 20.063], [3.342, 3.087, 19.938], [2.048, 8.333, 21.994], [2.049, 1.332, 21.997], [3.356, 10.082, 19.848], [6.183, 3.075, 22.289], [7.224, 3.147, 18.502], [0.932, 10.082, 22.284], [8.622, 10.011, 19.926], [4.454, 1.333, 19.738], [10.062, 10.082, 23.758], [0.935, 3.081, 22.286], [2.373, 3.082, 23.814], [0.921, 8.891, 14.443], [8.602, 6.619, 19.877], [8.318, 4.833, 18.138], [5.763, 4.853, 18.101], [4.809, 10.078, 23.756], [8.771, 4.826, 23.386], [4.815, 3.078, 23.762], [4.817, 6.582, 23.762], [7.62, 10.078, 23.821], [2.049, 4.831, 21.999], [3.395, 6.556, 19.917], [9.728, 4.882, 19.681], [10.021, 4.827, 21.8], [1.875, 10.139, 18.437], [1.871, 6.565, 16.268], [0.482, 8.584, 17.97], [4.69, 4.416, 12.512], [5.504, 4.241, 15.782], [6.883, 6.169, 15.907], [9.554, 8.809, 16.065], [6.754, 2.963, 16.542], [5.528, 0.955, 18.024], [9.592, 6.74, 15.949], [2.342, 2.419, 14.917], [0.366, 5.133, 15.645], [3.01, 8.368, 15.428], [9.868, 10.693, 15.102], [0.225, 6.313, 11.756], [4.184, 0.828, 16.644], [4.07, 2.33, 15.582], [3.068, 4.803, 18.116], [6.37, 6.649, 13.08], [5.838, 6.608, 11.046], [4.466, 5.45, 9.889], [4.968, 9.89, 15.719], [3.074, 1.465, 18.129], [8.154, 1.359, 18.378]]}, "run_times": ["melt and quench of 2 cells with the learned potential PET-MAD, 64 runs (167 atoms): 2,063 to 5,001 s each on 4 vCPUs (AMD EPYC, Intel Xeon).", "r²SCAN relaxation, 128 runs (167 atoms): 434 to 13,799 s each on 16 vCPUs (AMD EPYC, Intel Xeon).", "HSE06 single point, 4 runs (167 atoms): 563 to 1,136 s each on 16 vCPUs (AMD EPYC, Intel Xeon)."]}